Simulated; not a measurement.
{"material": "amorphous Al₄₉La₃₄Ba₁₇ oxide", "nominal_atomic_percent": {"Al": 20.29, "Ba": 7.04, "La": 14.08, "O": 58.59}, "how_its_cells_were_made": "The learned potential PET-MAD-S 1.6 cooled 6 melts of about 99 atoms (starting temperature 3800 to 4300 K) at 83 to 95 K/ps, with its pressure corrected to DFT's, to 45% of their starting temperature, and then to 300 K in a few ps. VASP, in r²SCAN+rVV10 without spin, then relaxed each glass's atoms and volume at 0 K. Springs kept the hot anions from pairing. So fast a quench leaves more disorder than a real glass has, and the composition may really crystallise or unmix.", "cells": 6, "density": {"method": "The volume that VASP's r²SCAN+rVV10 gave after the learned potential's quench.", "known_error": "It was 4% from the measured density (root mean square) in 45 oxide glasses and dense films.", "g_per_cm3": 4.8}, "thermal_conductivity": {"method": "Calculated by the harmonic theory of Allen and Feldman, in r²SCAN+rVV10 without spin, by our plane-wave PAW DFT code. That relaxed each cell's atoms again at its volume, to 0.003 eV/Å, and found its force constants by perturbation theory, at 500 eV and Γ. They were interpolated to 4×4×4 wavevectors, with the long-ranged forces of the Born charges. A mode's diffusivity sums its couplings to the others by the heat flux, and we gave that sum's delta function a Gaussian's standard deviation of 1 to 1.1 meV, which is four spacings of the lower half of the modes. The modes have Bose–Einstein statistics, and the structure is frozen at every temperature. Anharmonicity, the long free paths of sound waves, any electrons' heat and a film's interfaces are left out.", "known_error": "It usually reads low, and it failed its check on films. For about 55 bulk oxide glasses at room temperature, it gave a median 0.8 of the measured value, and 0.65 to 1.1 for eight in ten. About a quarter of those were measured as diffusivities, which we multiplied by our own heat capacities. For 19 oxide and nitride films the median was 0.8 too, but that range was 0.5 to 1.6, and it predicted the changes between one laboratory's films no better than assuming none. In–Zn and In–Ga–Zn oxides read 0.45 to 0.75, and no oxide of Hf or Zr could be checked. Other temperatures are nearly unchecked, and the cold values can be much lower still, as Si₃N₄'s was at 100 K.", "numerical_tests": "In tests on three to fourteen oxide cells each, other k-points, a higher cutoff or HSE06 moved the value at 300 K by under 2%. Twice the atoms moved Al₂O₃'s by 2%, and SiO₂'s by −1 ± 8%. VASP's force constants, with our own sum, agreed within 3% in two cells.", "cautions": ["Some of these results are doubtful; see the notes after them."], "at_300_k_w_per_m_k": 0.688, "its_standard_error_over_the_cells": 0.01, "by_cell_at_300_k_w_per_m_k": {"1": 0.68, "2": 0.658, "3": 0.744, "4": 0.656, "5": 0.708, "6": 0.684}, "thermal_diffusivity_at_300_k_mm2_per_s": 0.338, "by_temperature_w_per_m_k": {"100 K": 0.361, "150 K": 0.491, "200 K": 0.582, "250 K": 0.644, "300 K": 0.688, "400 K": 0.743, "500 K": 0.774, "600 K": 0.793}, "notes_on_the_results": {"cautions": ["In cell 6, some interpolated modes away from Γ are imaginary, and are left out."]}}, "minimum_thermal_conductivity": {"method": "Cahill and Pohl's formula, for comparison, with the speeds of sound from Voigt's averages of VASP's r²SCAN+rVV10 elastic constants. For those a learned potential proposed how the ions follow a strain.", "known_error": "For about 75 oxides and nitrides, the value at 300 K was a median 1.0 times the measured one, and 0.7 to 1.6 for eight in ten. Such cells' Young's moduli average about a fifth under the measured ones, so the speeds are probably a tenth low.", "longitudinal_and_transverse_speeds_km_per_s": [4.87, 2.51], "at_300_k_w_per_m_k": 0.81, "at_high_temperature_w_per_m_k": 0.89}, "thermodynamics": {"method": "Our harmonic sums over the same r²SCAN+rVV10 modes of our DFT code, at constant volume.", "known_error": "They weren't checked against measurements. They leave out anharmonicity, expansion, the glass transition and the configurational entropy.", "heat_capacity_j_per_g_k": {"100 K": 0.193, "150 K": 0.276, "200 K": 0.34, "250 K": 0.388, "300 K": 0.424, "400 K": 0.472, "500 K": 0.5, "600 K": 0.518}, "vibrational_entropy_at_300_k_j_per_k_and_mole_of_atoms": 21.4, "zero_point_energy_mev_per_atom": 68.7}, "vibrations": {"method": "Our sums over the same harmonic r²SCAN+rVV10 modes and Allen–Feldman diffusivities of our DFT code, with the cells pooled. A participation ratio is 1 where all atoms share a mode's energy equally.", "known_error": "They weren't checked against measurements. In four cells of various glasses, VASP's wavenumbers agreed within about 5 cm⁻¹ (root mean square). So small a cell describes the lowest band poorly, and overstates a localised mode's participation ratio.", "columns": ["per cent of the modes", "their mean diffusivity in mm²/s", "per cent of the conductivity at 300 K", "their mean participation ratio at Γ", "per cent of the infrared intensity at Γ, by the Born charges of every cell"], "by_wavenumber_per_cm": {"0 to 100": [12.9, 0.483, 24.3, 0.18, 1.9], "100 to 200": [18.5, 0.338, 23.6, 0.34, 11.0], "200 to 300": [16.2, 0.317, 18.0, 0.41, 13.7], "300 to 400": [14.1, 0.375, 16.5, 0.4, 15.4], "400 to 500": [10.3, 0.363, 10.3, 0.37, 9.7], "500 to 600": [6.3, 0.18, 2.6, 0.25, 6.5], "600 to 700": [6.5, 0.129, 1.6, 0.17, 11.4], "700 to 800": [8.7, 0.151, 1.9, 0.16, 19.3], "800 to 900": [5.6, 0.179, 1.2, 0.12, 9.3], "900 to 1000": [0.8, 0.089, 0.1, 0.04, 1.5], "1000 to 1100": [0.1, 0.016, 0.0, 0.02, 0.1]}}, "dielectric_response": {"method": "Perturbation theory in r²SCAN+rVV10 by our DFT code, on a shifted 2×2×2 mesh, with the ions' part from the harmonic modes at Γ. One soft mode can dominate that part in a cell, so these are medians over every cell.", "known_error": "These weren't themselves checked against measurements. In 356 oxide cells both constants were a median 2% above those of a method in VASP, whose static constant erred by about 25% against measured oxides. That one was 1.6 to 1.8 times too high for five of nine films with much La or Zr, and only 0.4 to 0.6 of the four highest measured constants, those of Nb₂O₅, SrTa₂O₆, LaLuO₃ and a bismuth borate.", "electronic_dielectric_constant": 3.38, "static_dielectric_constant": 15.5, "mean_born_charges_e": {"Al": 2.58, "Ba": 2.68, "La": 3.9, "O": -2.15}}, "run_times": ["r²SCAN+rVV10 relaxation, perturbation theory with a field and Allen–Feldman sums in our DFT code, 6 runs (99 atoms): 498 to 649 s each on 16 vCPUs (AMD EPYC)."]}